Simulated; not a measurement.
{"formula": "Ag2Ga2TeSe3", "space_group": "C2", "property": "point defect", "of": {"defect": "Fe on Ga's site"}, "method": {"name": "DD-RSH-CAM supercell at one k-point, with the atoms held where r²SCAN+rVV10 left them after a search in PBEsol, and corrected for its size", "program": "VASP 6.6.1, with our DFT code for the band gap and the permittivities, and pydefect 0.10.1 for the correction", "known_error": "Only four levels of V to Ni in semiconductors were checked, which were 0.5 eV from measured ones on average and up to 1.2."}, "notes": ["Charges from +3 to −3 were calculated, in a supercell of 48 atoms whose images lie 11.1 Å apart. There, at one mean-value k-point, away from Γ, VASP relaxed 33 defect structures with PBEsol, and then, with r²SCAN+rVV10, the best at each charge that the defect held. A relaxation stops, often at its first step in the second functional, once it is predicted to gain under 4 meV more in the first or 8 meV in the second, and that gain is counted. One that runs out of steps may have up to 50 meV left. The size correction (after Kumagai and Oba) uses a static permittivity of 10.8 to 11.1 by axis.", "Where Fe has a partly filled d or f shell, its levels are less sure, since its structures and spins are r²SCAN's, and a hybrid too can misplace such a shell.", "Only the nearest neighbours are listed, so longer bonds may be left out.", "The remaining notes are on the crystal's structure and ground state.", "r²SCAN+rVV10 puts Cu's and Ag's filled d levels too high, so such a compound's gap is typically 0.6 to 1.1 eV too narrow, and can close."], "caution": "Some of these results are doubtful; see the notes after them.", "structure": {"cell": {"a": 12.629, "b": 6.01, "c": 6.144, "beta": 117.71}, "sites": [["Ag", "4c", 0.1343, 0, 0.8754], ["Ga", "4c", 0.1276, 0.4748, 0.3867], ["Te", "2a", 0, 0.7146, 0], ["Se", "2b", 0, 0.2561, 0.5], ["Se", "4c", 0.251, 0.2306, 0.286]], "relaxed_in": "r²SCAN+rVV10", "starting_structure": "a calculated one from the Materials Project"}, "values": {"host_band_gap_eV": 1.75, "stable_charges": [0, -1], "transition_levels": [{"charges": "0/-1", "above_valence_band_eV": 0.57, "below_conduction_band_eV": 1.18}]}, "ground_state": {"method": "r²SCAN+rVV10", "program": "our DFT code", "energy_above_hull_meV_per_atom": 12, "magnetic_order": "none"}, "notes_on_the_results": {"notes": ["VASP then ran DD-RSH-CAM on three of the defect's structures and on the perfect cell, with the atoms held. Those are the states that were stable in r²SCAN or might become so, and the hybrid hasn't tested any other charge. The valence-band top is the perfect cell's highest level, moved by r²SCAN's step from its k-point to the true top, and the gap of 1.8 eV is DD-RSH-CAM's by our DFT code. These values leave out spin–orbit coupling, which narrows the ground state's gap by 0.07 eV. DD-RSH-CAM's share of exact exchange falls from 100% at short range to 12% at long range, which is the inverse of the crystal's electronic permittivity, and is half way between at 0.4 Å.", "As the Fermi level rises through the gap, the defect's charge goes from 0 to −1. (0/−1) lies 0.57 eV above the valence-band top and 1.18 eV below the conduction-band bottom. No positive state was found to be stable in the gap.", "Counting from the valence-band top, the study from r²SCAN+rVV10's energies, in HSE06's gap of 1.4 eV, has (0/−1) at 0.95 eV. That puts (0/−1) 0.42 eV below HSE06's conduction-band bottom.", "At a charge of −1, with four unpaired electrons and 98% of the atoms' spin on one Fe, it has 3 Se at 2.41 Å and 1 Te at 2.61 Å, where Ga had 3 Se at 2.42 Å and 1 Te at 2.60 Å. At a charge of 0, with five unpaired electrons and 89% of the atoms' spin on one Fe, it has 3 Se at 2.40 Å and 1 Te at 2.60 Å, where Ga had 3 Se at 2.42 Å and 1 Te at 2.60 Å.", "In DD-RSH-CAM some of the charge is in a band at a charge of +1, so that state is left out.", "At a charge of −1, DD-RSH-CAM leaves a force of 0.8 eV/Å, net of any in the perfect cell, on an atom, so that state might gain up to some tenths of an eV by relaxing."]}, "run_times": {"this_property": ["Our DFT code, r²SCAN DFPT permittivity and Born charges with their ground state (8 atoms, 120 k-points, 7×7×7 k-mesh for the density and further k-points of its own for the field's response): 8.1 min on 4 vCPUs (AMD EPYC).", "Our DFT code, RPA@r²SCAN dielectric matrix at one q-point with its ground state (8 atoms, 4 k-points, 861 empty bands, 150 eV screening cutoff): 16 s on 16 vCPUs (AMD EPYC).", "Our DFT code, DD-RSH-CAM single point (8 atoms, 75 k-points): 1.7 min on 16 vCPUs (AMD EPYC).", "Our DFT code, DD-RSH-CAM's screened stand-in single point with band energies (8 atoms, 75 k-points, bands at 2 k-points): 2.2 min on 16 vCPUs (AMD EPYC).", "Our DFT code, r²SCAN single point, 2 runs (8 atoms): 11 s (48 k-points) and 19 s (200 k-points) on 4 vCPUs.", "Our DFT code, r²SCAN single point with band energies, 3 runs (8 atoms): from 8 s (120 k-points, bands at 5 k-points) to 81 s (120 k-points, bands at 194 k-points) on 4 vCPUs, summing to 1.7 min.", "Our DFT code, HSE06 single point with band energies (8 atoms, 75 k-points, bands at 2 k-points): 1.7 min on 16 vCPUs (AMD EPYC).", "Our DFT code, r²SCAN DFPT Γ-point phonons, permittivity and Born charges with their ground state (8 atoms, 120 k-points, 7×7×7 k-mesh for the density and further k-points of its own for the field's response): 2.9 min on 16 vCPUs (AMD EPYC).", "pydefect, finite-size charge corrections, 39 runs: 2 to 3 s each on 4 vCPUs, summing to 84 s.", "Its runs, timed or not, include those on the perfect crystal, and the semilocal search for the defect's structures."]}}